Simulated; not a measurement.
{"formula": "Ca3TaO6", "space_group": "C2/m", "property": "magnetic ground state among collinear orders", "method": {"name": "r²SCAN", "program": "dft", "known_error": "On oxides and halides that come out as metals without a U in our tests, it told rightly whether a magnet has a net moment or is an antiferromagnet in 25 of 44, and gave moments to 32 of 38 that have no magnetic order. Its competing phases and elements may have used one too. Put on one zero, their energies agreed within 0.13 meV per atom in nine of ten, but about one magnetic run in fifty ended in another state."}, "notes": ["The moments are spins alone, and a site's is that within a sphere whose radius is about 0.4 of its atom's shortest bond.", "A label such as O1 counts that element's sites, in the structure's order.", "The values with spin–orbit coupling rest on a further run, with no atom moved and the spins started along c. All the others leave it out.", "Without a U, r²SCAN can turn an insulating oxide or halide with moments into a metal.", "r²SCAN can give a metal moments that are too large, or that the real one lacks, and can choose the wrong order."], "caution": "Some of these results are doubtful; see the notes after them.", "values": {"magnetic_order": "ferromagnetic", "kind_of_order_is_decided_in_this_method": true, "net_moment_μB_per_formula_unit": 1.0, "magnetisation_T": 0.085, "site_moments_μB": {"O1": 0.32, "O2": 0.09}, "spin_polarisation_at_fermi_level_percent": -100, "whole_band_gap_of_the_insulating_spin_eV": 5.03, "with_spin_orbit": {"sizes_of_spin_moments_μB": {"O": {"from": 0.09, "to": 0.32}}, "net_spin_moment_μB_per_formula_unit": 1.0}, "without_it_on_the_same_k_points": {"sizes_of_spin_moments_μB": {"O": {"from": 0.09, "to": 0.32}}, "net_spin_moment_μB_per_formula_unit": 1.0}, "list_of_orders": [{"order": "parallel spins", "energy_meV_per_magnetic_atom": 0}, {"order": "spins opposed in none of the O1–O1 pairs at 3.20 Å, none at 4.05 Å and all at 4.84 Å", "energy_meV_per_magnetic_atom": 6.9}, {"order": "spins opposed in half of the O1–O1 pairs at 3.20 Å, none at 4.05 Å and none at 4.84 Å", "energy_meV_per_magnetic_atom": 19.3}, {"order": "spins opposed in none of the O1–O1 pairs at 3.20 Å, all at 4.05 Å and none at 4.84 Å", "energy_meV_per_magnetic_atom": 22}, {"order": "spins opposed in all of the O1–O1 pairs at 3.20 Å, none at 4.05 Å and none at 4.84 Å", "energy_meV_per_magnetic_atom": 43}]}, "structure": {"cell": {"a": 9.939, "b": 5.806, "c": 5.674, "beta": 123.5}, "sites": [["Ca", "2a", 0, 0, 0], ["Ca", "4i", 0.2475, 0, 0.7039], ["Ta", "2d", 0, 0.5, 0.5], ["O", "4i", 0.2776, 0, 0.1375], ["O", "8j", 0.0756, 0.2638, 0.3489]], "relaxed_in": "r²SCAN", "starting_structure": "a calculated one from the Alexandria database"}, "ground_state": {"method": "r²SCAN", "program": "dft", "energy_above_hull_meV_per_atom": 123}, "notes_on_the_results": {"notes": ["By their coarse meshes of k-points, the list's energies can be several meV off.", "The polarisation is averaged over about 0.1 eV, and is negative since it favours the minority spin.", "This is the lowest state found from 14 collinear starts. The list's distances and energies, per magnetic atom, are from rougher runs with fewer k-points, on the structure relaxed from parallel spins. With the two compared states relaxed and with the full k-points, the best other state lies 6.1 meV per magnetic atom higher. The list leaves out further states, from +23 up. The atoms that count as magnetic here are 1/3 of the O.", "It is a half-metal, with its gap in the majority spin."]}}